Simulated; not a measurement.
{"step": "NH3* → NH2* + H*", "covered_by": "acac*, 4 in the cell, or 2.3 a nm²", "abbreviations": {"acac": "acetylacetonate, C5H7O2"}, "face": "Mo(110)", "about": "Part of a network of reactions for the thermal atomic layer deposition of Mo on itself. The slab was cut from the crystal at rev-vdW-DF2's lattice (a = 3.149 Å), and is 6.7 Å thick, with its lowest 50% of atoms held. In rev-vdW-DF2's tests of this slab with Cl, CO and an adatom, a finer k-mesh than the energies' moved an energy of adsorption by up to 0.03 eV (1.5%), a wider cell (where the site was the same) by 0.02 eV (0.8%), and more held layers by 0.02 eV (0.9%), where the percentages are of those energies' mean size. ", "method": "Plane-wave PAW DFT in our DFT code. rev-vdW-DF2 made the structures and vibrations, from starts that learned potentials proposed, and r²SCAN+rVV10, optB88-vdW and RPBE are single points on those structures. optB88-vdW is close kin to rev-vdW-DF2, so their agreement shows little. RPBE has no dispersion, so it binds large fragments too weakly, to the slab and to each other. A star marks what is adsorbed. Energies are electronic, with no zero-point energy unless they say so. PET-MAD ran with D3 dispersion. The slab is Mo100, with its lowest 50 atoms held, in a cell of 1.75 nm² by 25 Å, with a dipole correction. Its k-mesh is 2×2 shifted for structures and 3×3 for energies, which are extrapolated from a Gaussian smearing of 0.2 eV. Each energy had a search for lower electronic states. rev-vdW-DF2's also tested for a magnet, and the other methods have spin only where it found one. In a bond or a structure the slab's atoms are marked (s) and the layer's (l), and z is from the slab's highest atom under the layer alone. Atoms count as bonded within 1.22 times the sum of their covalent radii plus 0.1 Å, and hollows of different stacking aren't told apart. Wavenumbers are with the slab held still, so by the reduced mass the stretch of a bond to one of its atoms is too low, by up to about half where that atom is much the lighter. The layer is held still too, so the stretch of a heavy atom's bond to one of its light atoms can be several times too low. The layer's copies are spectators, and whatever the equation names is added to them. Every structure has that same count, which stay whole on the slab but are arranged anew, and its energy is taken against the layer alone, as its own search arranged it, which needn't be the lowest way. What is added can squeeze the spectators into the rest of a small cell, which can cost more than on a wide face at this coverage. Only a metal atom that is added, bare or in a complex, may bond to spectators, and not if one of its ligands is their like. Any other bond to one counts as another species, and so as another step. Whether such a layer would form, or last at a process's temperature, isn't tested here. Each reactant and product is at its lowest found, in a cell of its own with the whole layer.", "the_layer_alone_in_rev-vdW-DF2": {"copies_by_their_bonds": {"C to 1 Mo (×2); C to 2 Mo; O to 2 Mo (×2)": 3, "C to 2 Mo (×3); O to 2 Mo; O to 3 Mo": 1}}, "search": "The learned potential PET-MAD began 18 scans and 40 guesses with the bonds half made, tried tops in 112 further arrangements of the spectators, and refined the lowest. DFT tried 3 of its lowest paths, and a lower one may exist. Moves between sites, of the spectators too, are taken to be faster than the step.", "known_errors": ["Against 15 barriers of small molecules on Ru, Rh, Ir and NiAl, derived from measurements (three are those of functionals that match molecular beams, one of them RPBE), the mean absolute error was 0.41 eV (46% of the mean size) in rev-vdW-DF2, 0.50 (55%) in r²SCAN+rVV10, 0.35 (39%) in optB88-vdW and 0.16 (18%) in RPBE. On average rev-vdW-DF2 put the 7 from the gas 0.56 eV (77%) too low, the 5 splittings on the surface 0.29 eV (31%) too low and the 3 recombinations 0.28 eV (22%) too high. In rev-vdW-DF2, 29 differences between them of over 0.2 eV (0.87 on average) were 58% off, and 86% had the right sign. So rev-vdW-DF2 missed our pass mark (0.2 eV and 25%, with differences under 50% off and 85% right in sign). RPBE met it. Trends between faces are barely tested. No measured case had a halogen, a precursor or a large ligand, or was on Mo or a silicide.", "That check is of clean faces. Among spectators only two values were checked, water's binding among O on Ru and CO's barrier to burning among O on Rh (with 0.44 of a layer, against the measured 0.5), and the mean absolute error was 0.18 eV (20% of the mean size) in rev-vdW-DF2, 0.33 (37%) in r²SCAN+rVV10, 0.18 (21%) in optB88-vdW and 0.27 (30%) in RPBE. These are too few for a pass.", "A lower arrangement may exist. A fragment that is no step's reactant has seldom had such a start.", "Of 161 random states and tops on covered faces, a search twice as long from another seed found one lower by over 0.1 eV for 29 (18%), by 1.12 eV at most, and only a higher one for 25. It found one for 1 of the 2 that had none.", "In 14 random cases with no spin in the narrower cells, VASP's r²SCAN+rVV10 gave the saddles' heights over their two ends within 0.008 eV of this program's on average (1.0% of their mean size), and 0.04 eV at worst."], "outcome": "The top is a saddle that was converged on DFT's forces, with a negative curvature along its mode. DFT relaxations from its two sides gave the structures before and after it. Those could stop at 0.05 eV/Å, so either may be a shelf and no true minimum.", "top_above_the_reactants_eV": {"covered": {"rev-vdW-DF2": 0.81, "r²SCAN+rVV10": 0.6, "optB88-vdW": 1.07, "RPBE": 0.95, "range": "0.47 eV, 55% of their mean size (0.47 eV without RPBE)"}, "clean": {"rev-vdW-DF2": 0.76, "r²SCAN+rVV10": 0.78, "optB88-vdW": 0.82, "RPBE": 0.92}}, "top_above_the_free_molecule_eV": {"covered": {"rev-vdW-DF2": -0.25, "r²SCAN+rVV10": -0.45, "optB88-vdW": -0.06, "RPBE": 0.54, "range": "0.99 eV, 305% of their mean size (0.39 eV without RPBE)", "signs": "differ, but only by RPBE's"}, "clean": {"rev-vdW-DF2": -0.35, "r²SCAN+rVV10": -0.44, "optB88-vdW": -0.3, "RPBE": 0.26}}, "top_above_the_products_eV": {"covered": {"rev-vdW-DF2": 1.49, "r²SCAN+rVV10": 1.59, "optB88-vdW": 1.54, "RPBE": 1.38, "range": "0.21 eV, 14% of their mean size (0.10 eV without RPBE)"}, "clean": {"rev-vdW-DF2": 1.59, "r²SCAN+rVV10": 1.68, "optB88-vdW": 1.64, "RPBE": 1.57}}, "reaction_energy_eV": {"covered": {"rev-vdW-DF2": -0.68, "r²SCAN+rVV10": -0.99, "optB88-vdW": -0.46, "RPBE": -0.43, "range": "0.56 eV, 88% of their mean size (0.53 eV without RPBE)", "signs": "agree"}, "clean": {"rev-vdW-DF2": -0.83, "r²SCAN+rVV10": -0.9, "optB88-vdW": -0.82, "RPBE": -0.65}}, "rise_of_the_top_from_the_clean_face_eV": {"rev-vdW-DF2": 0.11, "r²SCAN+rVV10": -0.01, "optB88-vdW": 0.24, "RPBE": 0.28, "range": "0.29 eV, 181% of their mean size (0.25 eV without RPBE)", "signs": "too near zero to tell"}, "rates": {"about": "By transition-state theory, at kT/h over the highest in free energy of the top and the two sides, with no tunnelling, diffusion or count of equivalent paths. Where two fragments meet, a constant is per site, and is to be multiplied by both coverages. The adsorbate's atoms vibrate harmonically on a rigid slab, with imaginary modes and those under 50 cm⁻¹ raised to that, which understates the entropy of what is loosely bound. They leave out the layer's own vibrations and the entropy of its arrangements.", "°C": [200, 300, 400], "forward": {"rev-vdW-DF2_zero_point_change_to_the_top_eV": -0.21, "rev-vdW-DF2_prefactor_over_the_top_at_300_°C_per_s": "5.3e+12", "log10_rate_constant_per_s": {"rev-vdW-DF2": [6.2, 7.4, 8.2], "r²SCAN+rVV10": [8.5, 9.2, 9.8], "optB88-vdW": [3.4, 5.1, 6.3], "RPBE": [4.8, 6.2, 7.2], "range": [5.1, 4.1, 3.5], "range_without_RPBE": [5.1, 4.1, 3.5]}}, "backward": {"rev-vdW-DF2_zero_point_change_to_the_top_eV": -0.05, "rev-vdW-DF2_prefactor_over_the_top_at_300_°C_per_s": "1.6e+13", "log10_rate_constant_per_s": {"rev-vdW-DF2": [-2.3, 0.5, 2.4], "r²SCAN+rVV10": [-3.3, -0.4, 1.7], "optB88-vdW": [-2.7, 0.1, 2.1], "RPBE": [-1.1, 1.5, 3.3], "range": [2.2, 1.9, 1.6], "range_without_RPBE": [1.0, 0.9, 0.7]}}, "from_the_gas": {"about": "Of an ideal gas that is trapped at every collision, and then either leaves or takes this step, on 15 sites a nm². It assumes a free way to where the path begins, which may be a ready hole in the layer, so the real chance may be orders of magnitude lower.", "collisions_per_site_and_s_at_10_Pa": [20000.0, 18000.0, 16000.0], "log10_chance_per_collision_if_the_way_in_is_free": {"rev-vdW-DF2": [-0.2, -0.4, -0.7], "r²SCAN+rVV10": [0.0, 0.0, -0.1], "optB88-vdW": [-1.6, -1.9, -2.0], "RPBE": [-8.0, -7.1, -6.5], "range": [8.0, 7.1, 6.4], "range_without_RPBE": [1.6, 1.9, 1.9]}}}, "in_rev-vdW-DF2": {"apart": {"NH3*": "N to 1 Mo", "H*": "H to 3 Mo", "NH2*": "N to 2 Mo"}, "along_the_path": {"before": {"eV_against_the_top_on_the_structures_mesh": -0.58, "parting_N1–H4_Å": 1.03, "bonded": "N to 1 Mo"}, "top": {"eV_against_the_top_on_the_structures_mesh": 0.0, "parting_N1–H4_Å": 1.32, "bonded": "N to 2 Mo; H to 1 Mo"}, "after": {"eV_against_the_top_on_the_structures_mesh": -1.27, "parting_N1–H4_Å": 2.28, "bonded": "N to 2 Mo; H to 3 Mo"}}, "at_the_top": {"bonds_to_the_slab_Å": {"N1–Mo(s)": [2.26, 2.41], "H4–Mo(s)": [1.93]}, "own_bonds_Å": {"N1–H2": 1.03, "N1–H3": 1.03, "N1–H4": 1.32}, "bader_charge_e": -0.3, "bader_charges_e": {"N1": -1.12, "H2": 0.36, "H3": 0.36, "H4": 0.09}, "work_function_eV": {"the_layer_alone": 3.74, "with_it": 3.5}, "wavenumbers_cm-1": "1216i 162 233 378 435 523 790 1023 1427 1570 3271 3356", "to_the_nearest_spectators_Å": ["H3–H(l) 2.50", "H4–C(l) 2.63", "H2–H(l) 2.75"], "structure_Å": "N1 0.00 0.00 1.79; H2 -0.57 -0.67 2.33; H3 0.67 0.43 2.45; H4 -1.04 0.76 1.51; Mo(s) 0.81 -1.07 -0.03; Mo(s) -0.23 1.50 -0.09; H(l) 3.09 0.84 2.04; C(l) -3.53 1.35 2.12; H(l) -0.73 -3.35 2.93"}}, "notes": ["Some of the clean face's values are from a cell of another width."], "doubts": ["The barrier to getting through the layer from the gas has no estimate here, and may be what limits this step."], "run_times": ["a search for a fragment's layers with the learned potential PET-MAD (212 atoms): 4,289 s on 16 vCPUs (AMD EPYC).", "anneals by molecular dynamics, and relaxations with a learned potential, and not DFT (156 atoms): 136 s on one shared H100.", "relaxations with a learned potential, and not DFT (156 atoms): 3 s on one shared H100.", "rev-vdW-DF2 relaxation of a slab in our DFT code, 4 runs (156 atoms): 498 to 811 s each on 16 vCPUs (AMD EPYC).", "a run of our DFT code that needed more memory, 3 runs (156 to 160 atoms): 281 to 345 s each on 16 vCPUs (AMD EPYC).", "rev-vdW-DF2 single point on a slab in our DFT code, with a search for lower electronic states, 3 runs (156 to 160 atoms): 269 to 485 s each on 32 vCPUs (AMD EPYC).", "a search for a fragment's poses with the learned potential PET-MAD (104 atoms): 131 s on 16 vCPUs (Intel Xeon).", "a search for a step's saddles with the learned potential PET-MAD, 2 runs (104 to 160 atoms): 1,687 to 3,902 s each on 16 vCPUs (AMD EPYC, Intel Xeon).", "a search for a fragment's poses among spectators with the learned potential PET-MAD (160 atoms): 687 s on 16 vCPUs (AMD EPYC).", "rev-vdW-DF2 search for a saddle and its ends in our DFT code, with the learned potential PET-MAD choosing the steps (160 atoms): 3,591 s on 16 vCPUs (AMD EPYC).", "r²SCAN+rVV10 single point on a slab in our DFT code, with a search for lower electronic states, 2 runs (156 to 160 atoms): 420 to 952 s each on 16 vCPUs (AMD EPYC, Intel Xeon).", "optB88-vdW single point on a slab in our DFT code, with a search for lower electronic states, 2 runs (156 to 160 atoms): 137 to 179 s each on 16 vCPUs (AMD EPYC).", "RPBE single point on a slab in our DFT code, with a search for lower electronic states, 2 runs (156 to 160 atoms): 149 to 202 s each on 16 vCPUs (AMD EPYC, Intel Xeon).", "rev-vdW-DF2 single point on a slab in our DFT code, with a search for lower electronic states (156 atoms): 78 s on 16 vCPUs (AMD EPYC).", "rev-vdW-DF2 force constants of an adsorbate by finite differences in our DFT code (160 atoms): 1,004 s on 16 vCPUs (AMD EPYC)."]}